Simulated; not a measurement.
{"formula": "MgF2", "space_group": "P4_2/mnm", "property": "the optical frequencies, with the atoms that move in each", "method": {"name": "lattice dynamics at Γ, starting from the crystal as relaxed in HSEsol", "program": "our DFT code", "run_in": "HSEsol", "as_run": ["Our DFT code calculated the vibrations at Γ by perturbation theory in HSEsol, for the relaxed crystal."], "in_general": "The harmonic frequencies at the zone centre of the primitive cell are calculated in the ground state's own method and magnetic order, for a metal or an insulator. They leave out the longitudinal shift, anharmonicity and the rest of the zone, so they can't show that a crystal is stable. Against 15 or more crystals' measurements, r²SCAN's and HSE06's highest frequency was typically 2 or 3% off, more if soft. Our DFT code gives the force constants, or VASP the forces on displaced atoms, from which our own scripts take them. The scripts impose the crystal's symmetry and the acoustic sum rule, and find the modes."}, "notes": ["Our DFT code calculated the vibrations at Γ by perturbation theory in HSEsol, for the relaxed crystal."], "values": {"lowest_optical_vibration_at_Γ_in_cm⁻¹": 89, "highest_vibration_at_Γ_without_the_longitudinal_shift_in_cm⁻¹": 520}, "structure": {"cell": {"a": 4.595, "c": 3.034}, "sites": [["Mg", "2a", 0, 0, 0], ["F", "4f", 0.3033, 0.3033, 0]], "relaxed_in": "HSEsol", "starting_structure": "a measured one from the Crystallography Open Database"}, "notes_on_the_results": {"notes": ["Optical vibrations at Γ in cm⁻¹, each with the element that has the largest share of its kinetic energy: 89 (100% F), 207 (55% Mg), 245 (×2, 72% F), 297 (×2, 100% F), 300 (100% F), 411 (61% Mg), 413 (100% F), 418 (×2, 97% Mg), 433 (55% F), 461 (×2, 64% F), 520 (100% F). In a polar crystal these are the transverse frequencies.", "Each element's frequency in cm⁻¹, if one of its atoms moved in every primitive cell, all in step, with the other atoms held, as a root mean square over sites and directions: Mg 350 and F 326. That leaves out the forces between an atom and its own copies, the nearest 3.0 Å away, so an atom that moved alone could be far faster. The root mean square of all the frequencies at Γ, with the three acoustic ones as zero, is 334 cm⁻¹."]}, "run_times": {"this_calculation": ["Our DFT code, HSEsol DFPT Γ-point phonons with their ground state (6 atoms, 128 k-points): 2.2 min on 16 vCPUs (Intel Xeon)."]}}